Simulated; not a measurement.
{"formula": "C9H8Br2O3", "space_group": "P2_1", "property": "band gap", "method": {"name": "HSE06, without phonons or spin–orbit coupling, but for the values that name the coupling", "program": "dft", "known_error": ""}, "notes": ["HSE06's band edges were sought on its k-mesh, at points where the ground state's bands lie at or near their edges, and where its own levels pointed to a narrower gap. So a place that symmetry doesn't fix is usually taken from those bands, and is only rough.", "Coordinates of k are in the reciprocal axes of the conventional cell."], "values": {"band_gap_eV": 3.24, "gap_type": "indirect", "valence_top_at": "zone-boundary point k = (0.5, 0, −0.5)", "conduction_bottom_at": "Γ", "least_direct_gap_eV": 3.38, "least_direct_gap_at": "near k = (0.17, 0, 0.33)", "band_gap_with_spin_orbit_eV": 3.23}, "structure": {"cell": {"a": 6.881, "b": 8.096, "c": 8.583, "beta": 98.11}, "sites": [["C", "2a", 0.0018, 0, 0.3817], ["C", "2a", 0.1645, 0.0937, 0.3262], ["C", "2a", 0.1846, 0.255, 0.305], ["C", "2a", 0.2697, 0.0949, 0.9897], ["C", "2a", 0.2842, 0.9677, 0.0923], ["C", "2a", 0.2977, 0.267, 0.0472], ["C", "2a", 0.3399, 0.0069, 0.2682], ["C", "2a", 0.3644, 0.2799, 0.2248], ["C", "2a", 0.4287, 0.8673, 0.3703], ["H", "2a", 0.0719, 0.4261, 0.7167], ["H", "2a", 0.061, 0.9098, 0.4716], ["H", "2a", 0.0853, 0.3529, 0.3255], ["H", "2a", 0.2513, 0.6155, 0.6302], ["H", "2a", 0.3251, 0.7659, 0.3739], ["H", "2a", 0.4485, 0.3929, 0.2513], ["H", "2a", 0.4397, 0.3208, 0.6723], ["H", "2a", 0.4686, 0.9154, 0.4891], ["O", "2a", 0.1329, 0.6043, 0.555], ["O", "2a", 0.2613, 0.3876, 0.9639], ["O", "2a", 0.4815, 0.1388, 0.2727], ["Br", "2a", 0.1981, 0.0732, 0.7706], ["Br", "2a", 0.2397, 0.7478, 0.0316]], "relaxed_in": "r²SCAN+rVV10", "starting_structure": "a measured one from the Crystallography Open Database"}, "ground_state": {"method": "r²SCAN+rVV10", "program": "dft", "energy_above_hull_meV_per_atom": 345, "band_gap_eV": 2.32, "magnetic_order": "none"}, "notes_on_the_results": {"notes": ["The gap with spin–orbit coupling is HSE06's, less the 0.01 eV that the coupling takes from the gap in r²SCAN on this structure."]}, "run_times": {"this_property": ["HSE06 single point with band energies (44 atoms, 24 k-points, bands at 5 k-points): 38 s on 16 vCPUs (Intel Xeon).", "r²SCAN single point, 2 runs (44 atoms): 12 s (24 k-points) and 18 s (90 k-points) on 16 vCPUs.", "r²SCAN single point with band energies, 3 runs (44 atoms, 24 k-points): from 10 s (bands at 10 k-points) to 23 s (bands at 73 k-points) on 16 vCPUs (AMD EPYC), summing to 49 s.", "r²SCAN+SOC single point with band energies (44 atoms, 24 k-points, with a search for the band edges over many further k-points): 84 s on 16 vCPUs (AMD EPYC).", "Together these used 54 vCPU-minutes.", "Of these, the runs added for a study of the band edges with spin–orbit coupling (methods run: r²SCAN, r²SCAN+SOC) used 43 vCPU-minutes.", "A calculation may also rest on runs that weren't added for it."]}}